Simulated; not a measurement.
{"formula": "FeCo5", "space_group": "P-62m", "property": "relaxed structure and formation energy", "method": {"name": "r²SCAN", "program": "dft", "known_error": "On magnetic metals in our tests, it missed measured formation enthalpies by 0.08 eV per atom and volumes by 2% on average. Its competing phases and elements may have used any of our builds. Put on one zero, their energies agreed within 0.13 meV per atom in nine of ten, but about one magnetic run in fifty ended in another state."}, "notes": ["A learned potential took the relaxation's first steps, and DFT finished it. No distortion of lower symmetry was looked for, except any that an order of spins or orbitals brings, so the crystal may be unstable against one.", "The hull is built from a list of measured and predicted phases of these elements, in the same method. Most of those were relaxed by a learned potential and then loosely by DFT, which in a few left the potential's cell as it was.", "In our tests the cohesive energies of 22 transition metals missed by 0.4 eV per atom on average, and a compound carries its elements' errors in proportion.", "The states at the Fermi level are averaged over about 0.1 eV.", "A label such as Co1 counts that element's sites, in the structure's order.", "The formation energy is relative to ferromagnetic bcc Fe and ferromagnetic fcc Co (lower in r²SCAN than its usual form).", "r²SCAN puts the magnetic metals Cr, Fe and Co too low in energy beside many of their compounds, so one that has been made can seem unstable, most of all where that element is among its competing phases. In our tests, the formation energies of CoSb, Co₂P, Zr₂Co, HfCo₂, FeGe, FeSi and Cr₃Si lay about 0.1 to 0.2 eV per atom above measured ones, but those of Pt's alloys with Cr or Fe (CrPt₃, FePt, FePt₃ and Fe₃Pt) lay about as far below.", "r²SCAN can give a metal moments that are too large, or that the real one lacks, and can choose the wrong order."], "structure": {"cell": {"a": 4.285, "c": 4.097}, "sites": [["Fe", "1a", 0, 0, 0], ["Co", "2c", "1/3", "2/3", 0], ["Co", "3g", 0.3371, 0, 0.5]], "relaxed_in": "r²SCAN", "before_relaxation": {"source": "a calculated one from the Alexandria database", "space_group": "P-62m", "cell": {"a": 4.328, "c": 4.067}, "sites": [["Fe", "1a", 0, 0, 0], ["Co", "2c", "1/3", "2/3", 0], ["Co", "3g", 0.3367, 0, 0.5]]}}, "values": {"formation_energy_eV_per_atom": 0.058, "energy_above_hull_meV_per_atom": 131, "cohesive_energy_eV_per_atom": 4.66, "band_gap_eV": 0.0, "states_at_fermi_level_per_eV_per_atom": 1.13, "unenhanced_sommerfeld_coefficient_mJ_per_K2_per_mol_of_atoms": 2.65, "density_g_per_cm3": 8.93, "volume_Å3_per_atom": 10.86, "magnetic_order": "ferromagnetic", "kind_of_order_is_decided_in_this_method": true, "net_moment_μB_per_formula_unit": 11.5, "dimensions_of_bonding": 3, "is_polar": false, "nearest_neighbours_Å": {"Co–Co": 2.46, "Fe–Co": 2.47}, "neighbours": {"Fe": "12 Co (6 at 2.47 and 6 at 2.51 Å) [anticuboctahedron]", "Co1": "3 Fe at 2.47 Å and 9 Co (3 at 2.47 and 6 at 2.49 Å) [anticuboctahedron]", "Co2": "10 Co (4 at 2.46, 4 at 2.49 and 2 at 2.50 Å) and 2 Fe at 2.51 Å [anticuboctahedron]"}, "lowest_mixture_of_other_formulas": [{"formula": "Co", "share_of_atoms": 0.611}, {"formula": "Fe3Co4", "space_group": "I4/mmm", "share_of_atoms": 0.389, "formation_energy_eV_per_atom": -0.189, "structure_is_from": "Alexandria"}], "energy_above_that_mixture_meV_per_atom": 131}, "notes_on_the_results": {"notes": ["Another structure of this formula, one from Alexandria in space group Cmmm, lies 72 meV per atom below the crystal. That structure has a formation energy of −0.014 eV per atom and 11.0 Å³ per atom, and is listed with 6 atoms in its primitive cell. On its own mesh of k-points, that structure's gap is zero in r²SCAN."]}, "run_times": {"relaxation_and_ground_state": ["The learned potential PET-OMat, first guess at the structure, which DFT may not use (6 atoms): 7 s on 4 vCPUs (Intel Xeon).", "r²SCAN single point, 11 runs: from 9 s (6 atoms, 810 k-points, light settings) to 31 s (6 atoms, 12×12×12 k-mesh, spin-polarised) on 4 vCPUs (AMD EPYC), summing to 3.3 min.", "r²SCAN single point, 4 runs (spin-polarised): from 14 s (12 atoms, 500 k-points, light settings) to 22 s (6 atoms, 810 k-points, light settings) on 16 vCPUs (AMD EPYC), summing to 69 s.", "r²SCAN relaxation, 3 runs (6 atoms, 9×9×9 k-mesh, spin-polarised): from 26 s (6 steps) to 29 s (8 steps) on 4 vCPUs (AMD EPYC), summing to 83 s.", "r²SCAN relaxation, 2 runs (spin-polarised): 16 s (6 atoms, 12×12×12 k-mesh, 4 steps) and 24 s (12 atoms, 405 k-points, 10 steps) on 16 vCPUs (AMD EPYC).", "r²SCAN single point with band energies (6 atoms, 12×12×12 k-mesh, bands at 255 k-points, spin-polarised): 26 s on 16 vCPUs (AMD EPYC).", "Together these used 55 vCPU-minutes."]}}